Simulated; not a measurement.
{"subject": "Diffusion of Ag along the coincidence interface of Rh(111) with Ta-terminated WC-type TaN(0001)", "series": ["Solutes and the host's own atoms diffusing along the coincidence interface of Rh(111) with Ta-terminated WC-type TaN(0001), in which the moving element changes", "Diffusion of Ag along interfaces of Rh (fcc), in which the liner or cap changes"], "method": "Plane-wave PAW r²SCAN, at a cutoff of 510 eV, with no spin–orbit coupling, zero-point energy, tunnelling or entropy. The periodic cell has 187 sites and one defect, 10.7 Å from its images. Its size is fixed, as are the atoms at its second interface, 13.3 Å away through the Rh and 10.9 Å on the other side. The perfect crystal's cell has 108 sites, and meshes that are about as dense. A learned potential proposed the defect's forms and the hops between them, some of several atoms at once, from 4.5 Å into the Rh, where heights are negative, to 1.0 Å beyond the interface. The guest wasn't tried on the sites of the TaN or inside that, where it may lie lower. An optimiser of ours then relaxed on r²SCAN's forces the forms that might be lowest, and the forms and saddles of the lowest routes, aiming at 0.03 eV/Å, on 4 k-points and with a Gaussian smearing of 0.25 eV. Those runs had no spin. Hops in which atoms pass from site to site in a ring round the cell were left out. Each relaxed hop was traced from end to end, in steps that move no atom by more than about 1 Å, so a short one may have no points but its ends and its top. No frequencies were calculated. Each energy is a single point on 25 k-points, with a search for lower electronic states, extrapolated from a smearing of 0.15 eV. There the program solves a few k-points and interpolates to the rest, and the search's trials take a coarser mesh. The other methods are such single points on r²SCAN's deciding structures, on 25 k-points, scaled to their own volume of Rh: PBEsol (480 eV, lengths × 0.9943) and RPBE (480 eV, lengths × 1.0142). Lengths, charges and moments are r²SCAN's. A route is a chain of hops that carries Ag on without end, at least partly along the named direction, and its migration barrier is its highest point over that defect's lowest form. A guest and its vacancy or extra atom travel together, within about half the cell's width, so routes on which they part are left out. Each activation energy counts from the lowest state in its own cell, so where the interface binds the mover it can have a higher one than the crystal and still carry more. An activation energy adds the cost of forming that defect from the lowest state of Ag in the same cell, with the host's atoms taken from or given to the perfect crystal.", "known_errors": "In random cases without a gap, a second search, twice as hard and on another potential, changed the easiest direction's value by 0.03 eV on average (2% of the mean value), and by over 0.1 eV in 4 of 32, and the other direction's by 0.02 eV on average (1% of the mean value), and by over 0.1 eV in 3 of 32. In tests, mostly of metals' grain boundaries, a new search in a cell of about twice the area changed the easiest direction's value by 0.15 eV on average (8% of the mean value), and by over 0.1 eV in 7 of 12, and the other direction's by 0.13 eV on average (6% of the mean value), and by over 0.1 eV in 3 of 11. One ordered boundary or interface at 0 K isn't a real one, which is more disordered and has many routes.", "lab_check": "This sort missed its lab check, of activation energies along wires' interfaces. Differences between liners or caps were off by 0.39 eV, or 128% of their measured size. Real liners and caps are often amorphous, and ours are crystals.", "clean_interface": {"method": "r²SCAN", "surface_cells_of_wire_and_partner": [16, 13], "angle_between_their_shortest_lattice_vectors_deg": 13.9, "wire_strain_percent": 0, "partner_principal_strains_percent": [1.5, 1.5], "wire_thickness_A": 13.3, "partner_thickness_A": 10.9, "wire_atoms_in_a_full_layer": 16, "wire_atoms_added_at_the_interface": 0, "wires_outer_layers": [{"atoms": 16, "spacing_from_the_partners_first_layer_A": 2.23}], "pairs_across_the_interface": {"Rh-N": {"shortest_A": 3.6}, "Rh-Ta": {"shortest_A": 2.46, "within_3.74_A": {"pairs_per_nm2": 54.0, "mean_A": 2.97}}}, "work_of_separation_J_m2": 5.8, "work_of_parting_one_layer_within_the_wire_J_m2": 3.48, "found_by": "learned potentials' searches over translations and the number of the wire's atoms, with the lowest forms relaxed in r²SCAN. The orientation and termination were chosen, and the interface was kept sharp."}, "in_the_perfect_crystal": [{"defect": "Ag on a site", "searched": {"PET-MAD": {"starts": 5, "forms": 1}, "r²SCAN": {"forms": 1}}, "forms": [{"form": "A", "Ag": {"neighbours_A": {"Rh": [2.73, 2.73, 2.73, 2.73, 2.73, 2.73, 2.73, 2.73, 2.73, 2.73, 2.73, 2.73]}, "next_atom_beyond_those_A": 3.79, "Voronoi_volume_A3": 14.4, "from_the_nearest_Rh_site_A": 0.0, "Bader_charge_e": 0.06}, "over_the_lowest_form_eV": {"r²SCAN": 0.0}}], "lowest_form_over_the_lowest_state_of_Ag_here_eV": {"r²SCAN": 0.0, "PBEsol": 0.0, "RPBE": 0.0}}, {"defect": "Ag in place of Rh, with one Rh vacancy", "searched": {"PET-MAD": {"starts": 20, "forms": 5, "paths": 14}, "r²SCAN": {"forms": 4, "paths": 2, "further_tops_looked_at": 2}}, "forms": [{"form": "A", "Ag": {"neighbours_A": {"Rh": [2.68, 2.68, 2.68, 2.68, 2.72, 2.72, 2.77, 2.77, 2.77, 2.77, 2.83]}, "next_atom_beyond_those_A": 3.67, "Voronoi_volume_A3": 15.7, "from_the_nearest_Rh_site_A": 0.12, "Bader_charge_e": 0.06}, "emptiest_Rh_site_before_it_was_emptied": {"neighbours_A": {"Rh": [2.69, 2.69, 2.69, 2.69, 2.69, 2.69, 2.69, 2.69, 2.69, 2.69, 2.69, 2.69]}, "next_atom_beyond_those_A": 3.8, "Voronoi_volume_A3": 13.7}, "nearest_atom_to_that_site_now_A": 2.57, "Ag_to_that_A": 2.57, "over_the_lowest_form_eV": {"r²SCAN": 0.0}}, {"form": "B", "Ag": {"neighbours_A": {"Rh": [2.72, 2.72, 2.72, 2.73, 2.73, 2.73, 2.73, 2.73, 2.74, 2.74, 2.74, 2.74]}, "next_atom_beyond_those_A": 3.78, "Voronoi_volume_A3": 14.4, "from_the_nearest_Rh_site_A": 0.01, "Bader_charge_e": 0.06}, "emptiest_Rh_site_before_it_was_emptied": {"neighbours_A": {"Rh": [2.69, 2.69, 2.69, 2.69, 2.69, 2.69, 2.69, 2.69, 2.69, 2.69, 2.69, 2.69]}, "next_atom_beyond_those_A": 3.8, "Voronoi_volume_A3": 13.7}, "nearest_atom_to_that_site_now_A": 2.61, "Ag_to_that_A": 4.64, "over_the_lowest_form_eV": {"r²SCAN": 0.13}}], "lowest_form_over_the_lowest_state_of_Ag_here_eV": {"r²SCAN": 1.62, "PBEsol": 1.85, "RPBE": 1.5}, "main_hops": [{"hop": 1, "between_forms": ["A", "A"], "atoms_that_move_A": [["Ag", 2.45]], "Ag_at_the_top": {"neighbours_A": {"Rh": [2.51, 2.51, 2.51, 2.52, 2.96, 2.96, 2.96, 2.96]}, "next_atom_beyond_those_A": 3.52, "Voronoi_volume_A3": 17.8, "Bader_charge_e": 0.12}, "top_over_its_two_ends_eV": {"r²SCAN": [1.04, 1.04]}, "top_over_the_lowest_form_eV": {"r²SCAN": 1.04}}, {"hop": 2, "between_forms": ["A", "B"], "atoms_that_move_A": [["Rh", 2.57]], "Rh_at_the_top": {"neighbours_A": {"Rh": [2.45, 2.46, 2.46, 2.47, 2.88, 2.92, 2.92, 2.92]}, "next_atom_beyond_those_A": 3.43, "Voronoi_volume_A3": 17.2, "Bader_charge_e": 0.07}, "top_over_its_two_ends_eV": {"r²SCAN": [1.83, 1.7]}, "top_over_the_lowest_form_eV": {"r²SCAN": 1.83}}], "lowest_route_in_any_direction": {"hops_in_a_repeat": 7, "repeat_A": 2.69, "highest_hop": 2, "migration_barrier_eV": {"r²SCAN": 1.83, "PBEsol": 1.98, "RPBE": 1.7}}}, {"defect": "Ag as an interstitial, or on a site beside an interstitial Rh atom", "not_calculated": "The learned potential put this defect's forms, and any routes that it found, over 1 eV above another's."}], "at_the_interface": [{"defect": "Ag on a site", "searched": {"PET-MAD": {"starts": 28, "forms": 12}, "r²SCAN": {"forms": 5}}, "forms": [{"form": "A", "Ag": {"height_A": -3.27, "neighbours_A": {"Rh": [2.71, 2.72, 2.74, 2.74, 2.75, 2.76, 2.78, 2.78, 2.79, 2.79, 2.8, 2.81]}, "next_atom_beyond_those_A": 3.68, "Voronoi_volume_A3": 14.9, "from_the_nearest_Rh_site_A": 0.06, "Bader_charge_e": 0.04}, "over_the_lowest_form_eV": {"r²SCAN": 0.0}}, {"form": "B", "Ag": {"height_A": -3.33, "neighbours_A": {"Rh": [2.69, 2.71, 2.72, 2.73, 2.74, 2.74, 2.74, 2.76, 2.77, 2.78, 2.8, 2.85]}, "next_atom_beyond_those_A": 3.68, "Voronoi_volume_A3": 14.7, "from_the_nearest_Rh_site_A": 0.06, "Bader_charge_e": 0.05}, "over_the_lowest_form_eV": {"r²SCAN": 0.02}}, {"form": "C", "Ag": {"height_A": -3.32, "neighbours_A": {"Rh": [2.72, 2.72, 2.72, 2.72, 2.74, 2.74, 2.74, 2.77, 2.77, 2.77, 2.78, 2.82]}, "next_atom_beyond_those_A": 3.61, "Voronoi_volume_A3": 14.7, "from_the_nearest_Rh_site_A": 0.05, "Bader_charge_e": 0.05}, "over_the_lowest_form_eV": {"r²SCAN": 0.06}}], "lowest_form_over_the_lowest_state_of_Ag_here_eV": {"r²SCAN": 0.0, "PBEsol": 0.0, "RPBE": 0.0}}, {"defect": "Ag in place of Rh, with one Rh vacancy", "searched": {"PET-MAD": {"starts": 292, "forms": 309, "paths": 1022}, "r²SCAN": {"forms": 44, "paths": 36, "further_tops_looked_at": 15}}, "forms": [{"form": "A", "Ag": {"height_A": -3.24, "neighbours_A": {"Rh": [2.66, 2.68, 2.69, 2.71, 2.75, 2.78, 2.78, 2.79, 2.81, 2.82, 2.83]}, "next_atom_beyond_those_A": 3.59, "Voronoi_volume_A3": 16.0, "from_the_nearest_Rh_site_A": 0.16, "Bader_charge_e": 0.06}, "emptiest_Rh_site_before_it_was_emptied": {"height_A": -1.27, "neighbours_A": {"Ta": [2.46], "Rh": [2.62, 2.63, 2.64, 2.66, 2.66, 2.68, 2.7, 2.71, 2.72]}, "next_atom_beyond_those_A": 3.44, "Voronoi_volume_A3": 14.2}, "nearest_atom_to_that_site_now_A": 2.3, "Ag_to_that_A": 2.49, "over_the_lowest_form_eV": {"r²SCAN": 0.0}}, {"form": "B", "Ag": {"height_A": -3.3, "neighbours_A": {"Rh": [2.7, 2.72, 2.73, 2.75, 2.75, 2.75, 2.75, 2.76, 2.77, 2.78, 2.78, 2.84]}, "next_atom_beyond_those_A": 3.67, "Voronoi_volume_A3": 14.8, "from_the_nearest_Rh_site_A": 0.12, "Bader_charge_e": 0.05}, "emptiest_Rh_site_before_it_was_emptied": {"height_A": -1.27, "neighbours_A": {"Ta": [2.46], "Rh": [2.62, 2.63, 2.64, 2.66, 2.66, 2.68, 2.7, 2.71, 2.72]}, "next_atom_beyond_those_A": 3.44, "Voronoi_volume_A3": 14.2}, "nearest_atom_to_that_site_now_A": 2.29, "Ag_to_that_A": 4.43, "over_the_lowest_form_eV": {"r²SCAN": 0.04}}, {"form": "C", "Ag": {"height_A": -3.32, "neighbours_A": {"Rh": [2.69, 2.71, 2.72, 2.73, 2.73, 2.74, 2.75, 2.77, 2.77, 2.78, 2.8, 2.84]}, "next_atom_beyond_those_A": 3.71, "Voronoi_volume_A3": 14.7, "from_the_nearest_Rh_site_A": 0.12, "Bader_charge_e": 0.05}, "emptiest_Rh_site_before_it_was_emptied": {"height_A": -1.27, "neighbours_A": {"Ta": [2.46], "Rh": [2.62, 2.63, 2.64, 2.66, 2.66, 2.68, 2.7, 2.71, 2.72]}, "next_atom_beyond_those_A": 3.44, "Voronoi_volume_A3": 14.2}, "nearest_atom_to_that_site_now_A": 2.29, "Ag_to_that_A": 5.8, "over_the_lowest_form_eV": {"r²SCAN": 0.06}}, {"form": "D", "Ag": {"height_A": -3.31, "neighbours_A": {"Rh": [2.69, 2.72, 2.73, 2.74, 2.74, 2.74, 2.75, 2.76, 2.77, 2.79, 2.79, 2.85]}, "next_atom_beyond_those_A": 3.64, "Voronoi_volume_A3": 14.8, "from_the_nearest_Rh_site_A": 0.12, "Bader_charge_e": 0.05}, "emptiest_Rh_site_before_it_was_emptied": {"height_A": -3.39, "neighbours_A": {"Rh": [2.64, 2.66, 2.66, 2.67, 2.67, 2.67, 2.7, 2.7, 2.73, 2.73, 2.73, 2.82]}, "next_atom_beyond_those_A": 3.74, "Voronoi_volume_A3": 13.9}, "nearest_atom_to_that_site_now_A": 2.35, "Ag_to_that_A": 4.52, "over_the_lowest_form_eV": {"r²SCAN": 0.32}}, {"form": "E", "Ag": {"height_A": -3.31, "neighbours_A": {"Rh": [2.67, 2.69, 2.71, 2.75, 2.78, 2.8, 2.8, 2.81, 2.82, 2.85, 2.9]}, "next_atom_beyond_those_A": 3.5, "Voronoi_volume_A3": 16.7, "from_the_nearest_Rh_site_A": 0.23, "Bader_charge_e": 0.06}, "emptiest_Rh_site_before_it_was_emptied": {"height_A": -3.33, "neighbours_A": {"Rh": [2.65, 2.67, 2.69, 2.69, 2.7, 2.7, 2.7, 2.71, 2.73, 2.74, 2.76, 2.82]}, "next_atom_beyond_those_A": 3.74, "Voronoi_volume_A3": 14.1}, "nearest_atom_to_that_site_now_A": 2.42, "Ag_to_that_A": 2.42, "over_the_lowest_form_eV": {"r²SCAN": 0.34}}, {"form": "F", "Ag": {"height_A": -3.28, "neighbours_A": {"Rh": [2.71, 2.72, 2.72, 2.75, 2.76, 2.76, 2.78, 2.8, 2.8, 2.83, 2.92]}, "next_atom_beyond_those_A": 3.69, "Voronoi_volume_A3": 16.5, "from_the_nearest_Rh_site_A": 0.15, "Bader_charge_e": 0.04}, "emptiest_Rh_site_before_it_was_emptied": {"height_A": -3.33, "neighbours_A": {"Rh": [2.65, 2.67, 2.69, 2.69, 2.7, 2.7, 2.7, 2.71, 2.73, 2.74, 2.76, 2.82]}, "next_atom_beyond_those_A": 3.74, "Voronoi_volume_A3": 14.1}, "nearest_atom_to_that_site_now_A": 2.55, "Ag_to_that_A": 2.55, "over_the_lowest_form_eV": {"r²SCAN": 0.41}}, {"form": "G", "Ag": {"height_A": -3.28, "neighbours_A": {"Rh": [2.69, 2.71, 2.73, 2.76, 2.76, 2.77, 2.79, 2.8, 2.82, 2.83, 2.83]}, "next_atom_beyond_those_A": 3.62, "Voronoi_volume_A3": 16.5, "from_the_nearest_Rh_site_A": 0.13, "Bader_charge_e": 0.04}, "emptiest_Rh_site_before_it_was_emptied": {"height_A": -3.33, "neighbours_A": {"Rh": [2.65, 2.67, 2.69, 2.69, 2.7, 2.7, 2.7, 2.71, 2.73, 2.74, 2.76, 2.82]}, "next_atom_beyond_those_A": 3.74, "Voronoi_volume_A3": 14.1}, "nearest_atom_to_that_site_now_A": 2.57, "Ag_to_that_A": 2.57, "over_the_lowest_form_eV": {"r²SCAN": 0.44}}], "lowest_form_over_the_lowest_state_of_Ag_here_eV": {"r²SCAN": 1.26, "PBEsol": 1.35, "RPBE": 1.21}, "main_hops": [{"hop": 1, "between_forms": ["F", "G"], "atoms_that_move_A": [["Ag", 2.43]], "Ag_at_the_top": {"height_A": -3.27, "neighbours_A": {"Rh": [2.55, 2.55, 2.57, 2.57]}, "next_atom_beyond_those_A": 2.98, "Voronoi_volume_A3": 18.6, "Bader_charge_e": 0.1}, "top_over_its_two_ends_eV": {"r²SCAN": [0.97, 0.94]}, "top_over_the_lowest_form_eV": {"r²SCAN": 1.38}}, {"hop": 2, "between_forms": ["one that isn't listed", "one that isn't listed"], "atoms_that_move_A": [["Rh", 2.5]], "Rh_at_the_top": {"height_A": -2.29, "neighbours_A": {"Rh": [2.44, 2.52, 2.56, 2.86, 2.88, 2.89, 2.94], "Ag": [2.55]}, "next_atom_beyond_those_A": 3.36, "Voronoi_volume_A3": 17.2, "Bader_charge_e": -0.05}, "top_over_the_lowest_form_eV": {"r²SCAN": 1.72}}, {"hop": 3, "between_forms": ["one that isn't listed", "one that isn't listed"], "atoms_that_move_A": [["Rh", 2.5]], "Rh_at_the_top": {"height_A": -2.23, "neighbours_A": {"Rh": [2.51, 2.51, 2.52, 2.53]}, "next_atom_beyond_those_A": 2.84, "Voronoi_volume_A3": 17.0, "Bader_charge_e": 0.01}, "top_over_the_lowest_form_eV": {"r²SCAN": 1.73}}, {"hop": 4, "between_forms": ["G", "one that isn't listed"], "atoms_that_move_A": [["Rh", 2.59]], "Rh_at_the_top": {"height_A": -2.21, "neighbours_A": {"Rh": [2.49, 2.51, 2.53, 2.54, 2.73, 2.8, 2.83, 3.0]}, "next_atom_beyond_those_A": 3.37, "Voronoi_volume_A3": 17.2, "Bader_charge_e": -0.03}, "top_over_the_lowest_form_eV": {"r²SCAN": 1.74}}, {"hop": 5, "between_forms": ["D", "E"], "atoms_that_move_A": [["Rh", 2.57]], "Rh_at_the_top": {"height_A": -3.36, "neighbours_A": {"Rh": [2.48, 2.48, 2.52, 2.58]}, "next_atom_beyond_those_A": 2.9, "Voronoi_volume_A3": 17.5, "Bader_charge_e": 0.01}, "top_over_its_two_ends_eV": {"r²SCAN": [1.44, 1.42]}, "top_over_the_lowest_form_eV": {"r²SCAN": 1.76}}], "lowest_route_along_[-101]": {"highest_hop": 5, "migration_barrier_eV": {"r²SCAN": 1.76, "PBEsol": 2.02, "RPBE": 1.58}}, "lowest_route_along_[1-21]": {"highest_hop": 5, "migration_barrier_eV": {"r²SCAN": 1.76, "PBEsol": 2.02, "RPBE": 1.58}}}, {"defect": "Ag as an interstitial, or on a site beside an interstitial Rh atom", "not_calculated": "The learned potential put this defect's forms, and any routes that it found, over 1 eV above another's."}], "result": {"in the perfect crystal": {"carried_in_r²SCAN_by": "Ag in place of Rh, with one Rh vacancy", "activation_energy_eV": {"r²SCAN": 3.45, "PBEsol": 3.82, "RPBE": 3.2}}, "along [-101]": {"carried_in_r²SCAN_by": "Ag in place of Rh, with one Rh vacancy", "activation_energy_eV": {"r²SCAN": 3.02, "PBEsol": 3.37, "RPBE": 2.79}}, "along [1-21]": {"carried_in_r²SCAN_by": "Ag in place of Rh, with one Rh vacancy", "activation_energy_eV": {"r²SCAN": 3.02, "PBEsol": 3.37, "RPBE": 2.79}}, "segregation_energy_eV_negative_if_bound": {"r²SCAN": -0.38, "PBEsol": -0.34, "RPBE": -0.37}, "easiest_top_over_the_lowest_state_in_the_perfect_crystal_eV": {"r²SCAN": 2.64, "PBEsol": 3.03, "RPBE": 2.42}, "easiest_direction_less_the_perfect_crystal_eV": {"r²SCAN": -0.43, "PBEsol": -0.45, "RPBE": -0.41}, "agreement": "The methods agree on the sign. In r²SCAN, PBEsol and RPBE the activation energy is lower along the interface. They span 0.04 eV, or 9% of the largest.", "with_the_segregation_energy_counted": {"about": "That difference plus the segregation energy is the change in the activation energy of the flux of Ag, while it's dilute and in equilibrium with the perfect crystal. A strongly bound one soon fills its sites, and then gains less.", "easiest_direction_less_the_perfect_crystal_eV": {"r²SCAN": -0.81, "PBEsol": -0.79, "RPBE": -0.78}, "agreement": "The methods agree on the sign. In r²SCAN, PBEsol and RPBE that flux has a lower activation energy along the interface. They span 0.03 eV, or 4% of the largest."}, "log10_rates": {"about": "The common logarithm of (kT/h) exp(−E/kT), per second, with that activation energy as E. The prefactor is assumed, and entropies and correlation are left out, so it may be off by a few powers of ten.", "at_100_C": {"easiest direction": {"r²SCAN": -27.9, "PBEsol": -32.6, "RPBE": -24.8, "spread": 7.8}, "perfect crystal": {"r²SCAN": -33.7, "PBEsol": -38.7, "RPBE": -30.3, "spread": 8.4}}, "at_400_C": {"easiest direction": {"r²SCAN": -9.5, "PBEsol": -12.1, "RPBE": -7.7, "spread": 4.4}, "perfect crystal": {"r²SCAN": -12.7, "PBEsol": -15.5, "RPBE": -10.8, "spread": 4.7}}}}, "structures": {"of": "Ag in place of Rh, with one Rh vacancy, at the interface, relaxed in r²SCAN", "cell_A": [[10.7495, 0.0, 0.0], [-5.3747, 9.3093, 0.0], [-5.3747, 3.1031, 24.1894]], "interface_at_z_A": 12.09, "symbols": "N N N N N N N N N N N N N Ta Ta Ta Ta Ta Ta Ta Ta Ta Ta Ta Ta Ta Rh Rh Rh Rh Rh Rh Rh Rh Rh Rh Rh Rh Rh Rh Rh Rh Ta Ta Ta Ta Ta Ta Ta Ta Ta Ta Ta Ta Ta N N N N N N N N N N N N N Ta Ta Ta Ta Ta Ta Ta Ta Ta Ta Ta Ta Ta N N N N N N N N N N N N N Ta Ta Ta Ta Ta Ta Ta Ta Ta Ta Ta Ta Ta Rh Rh Rh Rh Rh Rh Rh Rh Rh Rh Rh Rh Rh Rh Rh Rh Rh Rh Rh Rh Rh Rh Rh Rh Rh Rh Rh Rh Rh Rh Rh Rh Rh Rh Rh Rh Rh Rh Rh Rh Rh Rh Rh Rh Rh Rh Rh Rh Rh Rh Rh Rh Rh Rh Rh Rh Rh Rh Rh Rh Rh Rh Rh Rh Rh Rh Rh Rh Rh Rh Rh Rh Rh Rh Rh Rh Rh Rh Ag", "lowest_form_A": [[-4.19, 4.28, 20.4], [-6.25, 6.43, 20.37], [3.67, 3.55, 20.37], [2.47, 8.57, 20.37], [1.62, 5.72, 20.35], [0.8, 2.88, 20.37], [0.4, 10.71, 20.4], [-0.43, 7.85, 20.37], [-1.28, 5.03, 20.37], [-7.46, 11.48, 20.4], [-2.5, 10.01, 20.39], [-3.35, 7.15, 20.39], [-5.4, 9.31, 20.39], [-2.53, 3.9, 21.87], [-4.65, 5.93, 21.86], [5.28, 3.03, 21.87], [-6.62, 8.07, 21.86], [3.23, 5.2, 21.83], [-2.97, 11.68, 21.86], [-8.63, 10.22, 21.87], [1.27, 7.37, 21.83], [0.37, 4.59, 21.83], [-5.81, 11.04, 21.86], [-0.8, 9.49, 21.86], [-1.66, 6.72, 21.86], [-3.75, 8.82, 21.84], [0.38, 0.38, 0.05], [-6.38, 5.85, 24.04], [-7.96, 8.1, 24.03], [-3.88, 7.31, 0.05], [3.0, 0.16, 0.05], [-3.61, 5.72, 24.09], [-5.05, 8.05, 24.04], [-6.5, 10.25, 24.09], [0.36, 3.27, 24.04], [-1.03, 5.54, 24.03], [-2.44, 8.08, 24.04], [-3.77, 10.33, 24.04], [3.1, 3.51, 24.03], [1.62, 5.72, 23.97], [0.14, 8.04, 24.04], [-1.14, 10.49, 24.09], [-2.57, 3.89, 13.2], [-4.66, 5.94, 13.21], [5.23, 3.05, 13.22], [-6.64, 8.1, 13.21], [3.22, 5.2, 13.25], [2.36, 2.38, 13.22], [2.04, 10.27, 13.06], [1.27, 7.38, 13.25], [0.35, 4.58, 13.25], [-0.49, 1.75, 13.19], [-0.85, 9.49, 13.22], [-1.68, 6.71, 13.2], [-3.77, 8.82, 13.21], [-4.22, 4.29, 14.67], [4.48, 6.44, 14.7], [3.64, 3.56, 14.71], [2.45, 8.61, 14.66], [1.61, 5.72, 14.72], [0.77, 2.88, 14.7], [0.36, 10.72, 14.65], [-0.45, 7.86, 14.7], [-1.3, 5.02, 14.69], [-2.14, 2.16, 14.62], [-2.53, 10.01, 14.68], [-3.36, 7.15, 14.66], [-5.43, 9.32, 14.66], [-2.54, 3.82, 16.08], [-4.6, 5.96, 16.09], [5.32, 3.09, 16.09], [-6.66, 8.12, 16.09], [3.26, 5.24, 16.11], [2.43, 2.38, 16.1], [2.02, 10.26, 16.05], [1.2, 7.4, 16.1], [0.36, 4.53, 16.11], [-5.84, 10.98, 16.08], [-0.87, 9.54, 16.09], [-1.71, 6.68, 16.09], [-3.77, 8.83, 16.09], [-4.18, 4.28, 17.53], [-6.24, 6.44, 17.53], [3.68, 3.56, 17.54], [2.44, 8.6, 17.52], [1.61, 5.72, 17.53], [0.78, 2.86, 17.53], [0.38, 10.73, 17.52], [-0.46, 7.87, 17.53], [-1.3, 5.01, 17.53], [-7.49, 11.45, 17.52], [-2.52, 10.01, 17.53], [-3.36, 7.15, 17.53], [-5.42, 9.31, 17.53], [-2.53, 3.81, 18.97], [-4.59, 5.96, 18.97], [5.34, 3.08, 18.98], [-6.65, 8.11, 18.97], [3.27, 5.24, 18.96], [-2.93, 11.68, 18.97], [-8.71, 10.26, 18.97], [1.21, 7.39, 18.96], [0.37, 4.53, 18.96], [-5.83, 10.98, 18.97], [-0.86, 9.53, 18.97], [-1.7, 6.68, 18.97], [-3.76, 8.82, 18.97], [-3.73, 8.81, 2.25], [0.32, 1.89, 2.19], [-1.07, 4.18, 2.14], [-2.44, 6.48, 2.17], [-1.0, 8.78, 2.18], [3.03, 1.79, 2.18], [1.66, 4.16, 2.13], [0.3, 6.48, 2.13], [1.69, 8.83, 2.14], [5.71, 1.81, 2.13], [4.33, 4.11, 2.14], [2.99, 6.5, 2.13], [4.36, 8.86, 2.17], [8.38, 1.87, 2.13], [6.99, 4.14, 2.14], [5.63, 6.46, 2.18], [-2.36, 8.02, 4.38], [1.67, 1.06, 4.38], [0.33, 3.4, 4.35], [-1.02, 5.71, 4.35], [0.34, 8.02, 4.34], [4.36, 1.04, 4.35], [3.01, 3.37, 4.36], [1.66, 5.7, 4.34], [3.01, 8.03, 4.34], [7.05, 1.04, 4.33], [5.69, 3.37, 4.33], [4.33, 5.69, 4.35], [-5.07, 8.03, 4.38], [-1.02, 1.07, 4.34], [-2.37, 3.4, 4.33], [-3.73, 5.7, 4.35], [-0.98, 7.27, 6.56], [-2.36, 9.6, 6.55], [1.67, 2.62, 6.56], [0.35, 4.93, 6.56], [1.68, 7.24, 6.55], [0.33, 9.59, 6.52], [4.36, 2.61, 6.54], [3.02, 4.93, 6.57], [4.35, 7.23, 6.55], [3.02, 9.56, 6.5], [7.06, 2.59, 6.5], [5.71, 4.92, 6.53], [-3.69, 7.25, 6.54], [-5.06, 9.58, 6.54], [-1.01, 2.6, 6.51], [-2.33, 4.93, 6.52], [0.32, 6.44, 8.78], [-1.07, 8.85, 8.75], [3.02, 1.83, 8.74], [1.7, 4.14, 8.78], [3.06, 6.45, 8.77], [5.7, 1.89, 8.71], [4.41, 4.18, 8.75], [-4.98, 6.47, 8.74], [4.41, 8.76, 8.72], [8.43, 1.81, 8.66], [-3.62, 4.14, 8.69], [-2.32, 6.5, 8.73], [-3.7, 8.8, 8.72], [0.33, 1.77, 8.74], [-0.97, 4.11, 8.72], [1.66, 5.69, 11.12], [0.18, 7.95, 11.09], [-0.94, 10.47, 10.98], [3.15, 3.47, 11.05], [4.41, 5.75, 11.02], [2.86, 8.03, 11.07], [5.85, 3.4, 10.88], [-3.55, 5.66, 10.99], [-5.03, 7.99, 11.03], [-6.51, 10.21, 10.93], [-2.29, 3.2, 10.86], [-0.96, 5.52, 11.04], [-2.37, 8.07, 11.01], [-3.7, 10.33, 11.01], [0.44, 3.27, 11.05], [1.63, 8.86, 8.86]], "top_of_the_easiest_route_A": [[-4.19, 4.28, 20.4], [-6.25, 6.43, 20.37], [3.67, 3.55, 20.37], [2.47, 8.57, 20.37], [1.62, 5.72, 20.35], [0.8, 2.88, 20.37], [0.4, 10.71, 20.4], [-0.43, 7.85, 20.37], [-1.28, 5.03, 20.37], [-7.46, 11.48, 20.4], [-2.5, 10.01, 20.39], [-3.35, 7.15, 20.39], [-5.4, 9.31, 20.39], [-2.53, 3.9, 21.87], [-4.65, 5.93, 21.86], [5.28, 3.03, 21.87], [-6.62, 8.07, 21.86], [3.23, 5.2, 21.83], [-2.97, 11.68, 21.86], [-8.63, 10.22, 21.87], [1.27, 7.37, 21.83], [0.37, 4.59, 21.83], [-5.81, 11.04, 21.86], [-0.8, 9.49, 21.86], [-1.66, 6.72, 21.86], [-3.75, 8.82, 21.84], [0.38, 0.38, 0.05], [-6.38, 5.85, 24.04], [-7.96, 8.1, 24.03], [-3.88, 7.31, 0.05], [3.0, 0.16, 0.05], [-3.61, 5.72, 24.09], [-5.05, 8.05, 24.04], [-6.5, 10.25, 24.09], [0.36, 3.27, 24.04], [-1.03, 5.54, 24.03], [-2.44, 8.08, 24.04], [-3.77, 10.33, 24.04], [3.1, 3.51, 24.03], [1.62, 5.72, 23.97], [0.14, 8.04, 24.04], [-1.14, 10.49, 24.09], [-2.57, 3.8, 13.12], [-4.64, 5.88, 13.19], [5.27, 3.01, 13.2], [-6.61, 8.04, 13.21], [3.24, 5.19, 13.26], [2.4, 2.36, 13.23], [2.1, 10.17, 13.21], [1.27, 7.34, 13.23], [0.36, 4.57, 13.25], [-0.43, 1.69, 13.23], [-0.82, 9.47, 13.21], [-1.67, 6.65, 13.18], [-3.74, 8.79, 13.22], [-4.19, 4.25, 14.66], [4.51, 6.4, 14.7], [3.68, 3.53, 14.7], [2.47, 8.54, 14.7], [1.62, 5.7, 14.72], [0.8, 2.85, 14.71], [0.39, 10.68, 14.67], [-0.43, 7.82, 14.69], [-1.3, 4.98, 14.67], [-2.1, 2.12, 14.66], [-2.51, 9.98, 14.67], [-3.35, 7.11, 14.66], [-5.4, 9.28, 14.67], [-2.52, 3.79, 16.07], [-4.58, 5.93, 16.08], [5.34, 3.06, 16.09], [-6.64, 8.09, 16.1], [3.27, 5.22, 16.11], [2.45, 2.35, 16.1], [2.04, 10.23, 16.09], [1.21, 7.37, 16.1], [0.37, 4.51, 16.1], [-5.82, 10.96, 16.1], [-0.85, 9.51, 16.09], [-1.69, 6.65, 16.08], [-3.75, 8.8, 16.09], [-4.17, 4.27, 17.53], [-6.23, 6.42, 17.53], [3.69, 3.54, 17.54], [2.46, 8.57, 17.53], [1.62, 5.7, 17.54], [0.79, 2.84, 17.54], [0.39, 10.71, 17.53], [-0.45, 7.85, 17.53], [-1.29, 4.99, 17.53], [-7.48, 11.44, 17.53], [-2.51, 9.99, 17.53], [-3.34, 7.13, 17.53], [-5.4, 9.29, 17.53], [-2.52, 3.81, 18.97], [-4.59, 5.94, 18.97], [5.34, 3.08, 18.98], [-6.64, 8.1, 18.97], [3.28, 5.23, 18.96], [-2.92, 11.67, 18.97], [-8.7, 10.25, 18.98], [1.21, 7.38, 18.96], [0.38, 4.52, 18.96], [-5.82, 10.97, 18.97], [-0.85, 9.52, 18.97], [-1.69, 6.67, 18.97], [-3.75, 8.81, 18.97], [-3.75, 8.86, 2.25], [0.29, 1.92, 2.17], [-1.09, 4.22, 2.13], [-2.46, 6.52, 2.17], [-1.01, 8.82, 2.17], [3.01, 1.82, 2.17], [1.64, 4.19, 2.12], [0.28, 6.52, 2.11], [1.67, 8.87, 2.13], [5.69, 1.84, 2.13], [4.31, 4.14, 2.14], [2.97, 6.53, 2.12], [4.34, 8.91, 2.18], [8.36, 1.9, 2.13], [6.97, 4.17, 2.14], [5.6, 6.49, 2.19], [-2.39, 8.08, 4.37], [1.63, 1.12, 4.38], [0.28, 3.46, 4.32], [-1.06, 5.78, 4.31], [0.31, 8.08, 4.33], [4.33, 1.09, 4.35], [2.96, 3.43, 4.35], [1.64, 5.76, 4.3], [2.98, 8.08, 4.33], [7.03, 1.1, 4.33], [5.65, 3.42, 4.33], [4.29, 5.75, 4.35], [-5.1, 8.09, 4.38], [-1.04, 1.13, 4.37], [-2.39, 3.44, 4.33], [-3.76, 5.76, 4.34], [-1.04, 7.35, 6.53], [-2.41, 9.67, 6.53], [1.56, 2.72, 6.53], [0.29, 5.07, 6.44], [1.65, 7.32, 6.55], [0.28, 9.68, 6.52], [4.3, 2.69, 6.51], [2.96, 4.98, 6.58], [4.32, 7.28, 6.54], [2.98, 9.63, 6.52], [7.03, 2.68, 6.5], [5.68, 4.99, 6.51], [-3.73, 7.31, 6.53], [-5.09, 9.63, 6.56], [-1.03, 2.72, 6.61], [-2.36, 5.01, 6.51], [0.27, 6.67, 8.74], [-1.08, 8.96, 8.72], [0.35, 4.15, 8.74], [2.94, 6.48, 8.76], [1.59, 8.89, 8.73], [5.65, 1.96, 8.67], [4.42, 4.32, 8.74], [-5.0, 6.54, 8.73], [4.27, 8.76, 8.72], [8.31, 1.82, 8.67], [-3.62, 4.24, 8.64], [-2.33, 6.56, 8.69], [-3.74, 8.84, 8.73], [0.17, 1.68, 8.8], [1.69, 5.72, 11.1], [0.24, 8.11, 11.01], [-1.08, 10.55, 11.01], [3.22, 3.58, 11.15], [4.38, 5.87, 11.02], [2.83, 8.09, 11.02], [1.57, 10.49, 10.85], [5.85, 3.56, 10.87], [-3.49, 5.73, 10.95], [-5.01, 8.02, 11.02], [-6.52, 10.29, 11.0], [-2.12, 3.42, 10.64], [-0.88, 5.62, 10.93], [-2.34, 8.11, 11.02], [-3.76, 10.3, 11.07], [0.54, 3.25, 11.15], [2.83, 2.12, 8.81]]}, "run_times": ["search for forms and paths on the learned potential PET-MAD, 19 runs (107 to 187 atoms): 2 to 3,714 s each on 8 vCPUs (AMD EPYC, Intel Xeon).", "search for forms and paths on the learned potential PET-MAD, 2 runs (186 to 188 atoms): 6,923 to 11,130 s each on 16 vCPUs (AMD EPYC).", "force constants on the learned potential PET-MAD, from which DFT's optimiser starts, 30 runs (186 to 187 atoms): 56 to 533 s each on 8 vCPUs (AMD EPYC, Intel Xeon).", "r²SCAN relaxations of forms, paths and saddles in the DFT code, 34 runs (186 to 187 atoms): 16 to 232 s each on one H100.", "r²SCAN single point, with a search for lower electronic states, in the DFT code, 21 runs (107 to 187 atoms): 38 to 119 s each on one H100.", "PBEsol stresses of the perfect crystal, for its lattice, in the DFT code (1 atoms): 6 s on 16 vCPUs (AMD EPYC).", "PBEsol single point, with a search for lower electronic states, in the DFT code, 9 runs (107 to 187 atoms): 22 to 55 s each on one H100.", "RPBE stresses of the perfect crystal, for its lattice, in the DFT code (1 atoms): 5 s on 16 vCPUs (AMD EPYC).", "RPBE single point, with a search for lower electronic states, in the DFT code, 9 runs (107 to 187 atoms): 23 to 58 s each on one H100.", "r²SCAN single point, with a search for lower electronic states, in the DFT code (187 atoms): 94 s on one H200.", "PBEsol single point, with a search for lower electronic states, in the DFT code, 2 runs (108 to 187 atoms): 21 to 45 s each on one H200.", "RPBE single point, with a search for lower electronic states, in the DFT code, 2 runs (108 to 187 atoms): 22 to 50 s each on one H200.", "r²SCAN relaxations of forms, paths and saddles in the DFT code, 6 runs (107 to 108 atoms): 272 to 571 s each on 8 vCPUs (AMD EPYC 9755)."]}